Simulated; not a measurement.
{"formula": "Na3Pa2PuTe6", "space_group": "C2/m", "property": "effective masses", "method": {"name": "r²SCAN+rVV10 without spin–orbit coupling or phonons, as the bare bands' conductivity masses, averaged over each edge's carriers at 300 K", "program": "The DFT code and BoltzTraP2 26.3.1", "known_error": "Our tests don't cover masses that fail their checks, or that are from a gap under 0.1 eV."}, "notes": ["Carrier masses, by BoltzTraP2 on the DFT code's bands in r²SCAN+rVV10 without spin–orbit coupling, whose gap is 0.09 eV. They are averaged over the carriers in all of a band edge's valleys at 300 K, with one relaxation time. The figures in these notes are only a guide, and aren't given as values.", "In reality an actinide's 5f bands are much changed by spin–orbit coupling and by correlation, which are left out, so the figures for any edge that is made of them are only a rough guide.", "The remaining notes are on the crystal's structure and ground state.", "Few compounds of Pa have been made, so a missing competing phase is likelier than usual.", "A partly filled 5f shell has several states in r²SCAN, and a calculation can end in one that is up to 0.1 eV per atom above the lowest, with another gap and another ranking of the magnetic orders.", "The ground state's moments on protactinium and plutonium are the spins alone, without the orbital moments that spin–orbit coupling brings. The real moments on protactinium and plutonium, and their order, may be quite different, or they may vanish.", "The ground state's band edges weren't searched for again with spin–orbit coupling, so its gap with that may be too wide. The ground state's two gaps alone don't show whether spin–orbit coupling has inverted the bands.", "r²SCAN+rVV10 can choose the wrong magnetic order, or give one to a crystal that really has none."], "caution": "Some of these results are doubtful; see the notes after them.", "values": {"electron_mass_mₑ": null, "hole_mass_mₑ": null}, "structure": {"cell": {"a": 7.605, "b": 13.172, "c": 8.007, "beta": 108.46}, "sites": [["Na", "2a", 0, 0, 0], ["Na", "4g", 0, 0.3353, 0], ["Pa", "4h", 0, 0.1668, 0.5], ["Pu", "2d", 0, 0.5, 0.5], ["Te", "4i", 0.2426, 0, 0.7434], ["Te", "8j", 0.2504, 0.3307, 0.7433]], "relaxed_in": "r²SCAN+rVV10", "starting_structure": "a calculated one from the Alexandria database"}, "ground_state": {"method": "r²SCAN+rVV10", "program": "dft", "energy_above_hull_meV_per_atom": 13, "magnetic_order": "antiferromagnetic", "kind_of_order_is_decided_in_this_method": false}, "notes_on_the_results": {"notes": ["Electrons: 2.33 mₑ along a, 2.44 along b and 26.2 normal to the ab plane, with a harmonic mean of 3.42. Their density-of-states mass, with all bands and valleys, is 5.18 mₑ. At the edge's own wavevector, the next band of its spin lies 0.12 eV higher. Among the states within 0.1 eV of the edge, that vertical distance falls to zero.", "Holes: 1.90 mₑ along a, 2.00 along b and 40.1 normal to the ab plane, with a harmonic mean of 2.85. Their density-of-states mass, with all bands and valleys, is 5.29 mₑ. At the edge's own wavevector, the next band of its spin lies 0.03 eV lower. Among the states within 0.1 eV of the edge, that vertical distance falls to zero.", "The magnetic cell is twice as large as the crystal's primitive cell. That folds the bands, so the next band can be the same one, brought from another wavevector.", "With a gap under 0.1 eV the masses are unsure, since a slight error in the levels could close it, or change a light mass greatly.", "The remaining notes are on the crystal's structure and ground state.", "The magnetic order is undecided, since the lowest states are too close to rank with confidence.", "In r²SCAN+rVV10, a gap as narrow as this crystal's is often half the real one, or less."]}, "run_times": {"this_property": ["r²SCAN+rVV10 single point with band energies, 7 runs (24 atoms, 147 k-points, spin-polarised): from 2.5 min (bands at 20 k-points) to 30 min (bands at 320 k-points) on 16 vCPUs, summing to 64 min.", "BoltzTraP2, band interpolation and Boltzmann transport (24 atoms, 24 bands, 472 irreducible k-points): 23 s on 4 vCPUs (AMD EPYC).", "Together these used 17 vCPU-hours."]}}